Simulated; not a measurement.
{"formula": "Rb2UO4", "space_group": "I4/mmm", "property": "spin–orbit splittings at the band edges", "method": {"name": "r²SCAN with spin–orbit coupling", "program": "dft", "known_error": "In our tests on 11 semiconductors with no atom heavier than tellurium, r²SCAN's split-off energies were typically 5% under the measured ones (in Carrier and Wei, arXiv:cond-mat/0403409), while its gaps are usually too narrow, and its spin splittings have had only one test against measurement (Sakano et al., arXiv:1205.3005)."}, "notes": ["The bands, and so the gap, were made self-consistent with spin–orbit coupling, with no atom moved.", "The crystal has an inversion, which with time reversal keeps every level twofold, so no band's spins are split.", "Coordinates of k are in the reciprocal axes of the conventional cell.", "The remaining notes are on the crystal's structure and ground state.", "Where empty 5f levels set the gap, that in r²SCAN can be far narrower than a hybrid functional's, and we haven't tested it against measurement.", "With spin–orbit coupling a gap in r²SCAN is usually too narrow, so it needn't be nearer the real one than the gap without."], "caution": "The crystal's structure or ground state is in some doubt; see the notes after the results.", "structure": {"cell": {"a": 4.363, "c": 13.939}, "sites": [["Rb", "4e", 0, 0, 0.3468], ["U", "2a", 0, 0, 0], ["O", "4c", 0, 0.5, 0], ["O", "4e", 0, 0, 0.1384]], "relaxed_in": "r²SCAN", "starting_structure": "a calculated one from the Materials Project"}, "values": {"r²SCAN_gap_without_the_coupling_eV": 2.16, "r²SCAN_gap_with_the_coupling_eV": 1.61, "valence_top_at": "zone-boundary point k = (0, 0, 1)", "conduction_bottom_at": "near k = (0.5, 0.5, 0.02)", "valence_spin_splitting_meV": 0, "valence_spin_splitting_coefficient_α_eV_Å": 0, "conduction_spin_splitting_meV": 0, "conduction_spin_splitting_coefficient_α_eV_Å": 0}, "ground_state": {"method": "r²SCAN", "program": "dft", "energy_above_hull_meV_per_atom": 0, "magnetic_order": "none"}, "notes_on_the_results": {"notes": ["Without the coupling, the valence edge at the zone-boundary point k = (0, 0, 1) has three levels within 307 meV. With it, the second pair of levels there lies 185 meV lower than the first, and the third 1.63 eV lower. The closest fit to one threefold level has a split-off energy of 1.52 eV. That doesn't count as a value, since levels so far apart may be unrelated, and fit by chance.", "Without the coupling, the conduction edge isn't a threefold level that lies clear of the other bands, so it gets no split-off energy.", "The remaining notes are on the crystal's structure and ground state.", "Learned potentials relaxed some other structures of this formula and put them higher, and DFT didn't calculate them, so one may still be lower."]}, "run_times": {"this_property": ["r²SCAN+SOC single point with band energies (7 atoms, 64 k-points, with a search for the band edges over many further k-points): 19 s on 16 vCPUs (AMD EPYC)."]}}